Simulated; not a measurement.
{"formula": "TiNBr", "space_group": "Pmmn", "property": "point defect", "of": {"defect": "Br on N's site"}, "method": {"name": "r²SCAN+rVV10 supercell at one k-point, searched from several starting structures in PBEsol, relaxed in VASP, given its energies by single points in our DFT code, corrected for its size, and set against HSE06's band edges", "program": "VASP 6.6.1 for the supercells' structures, with our DFT code for their energies, our DFT code for the band edges and the permittivity, and pydefect 0.10.1 for the correction", "known_error": "This sort of defect wasn't checked systematically, but donors' levels deeper than 0.1 eV were 0.4 eV from measured ones on average, and anion vacancies' 0.6 eV; formation energies were 0.5 eV off for Schottky and Frenkel pairs, nearly all in halides, and a like calculation of neutral oxygen vacancies was 0.8 eV off. All those tests but the oxygen vacancies' had VASP's energies for the supercells, and not our DFT code's. The cells weren't relaxed again in our DFT code, which would usually change the energies only slightly."}, "notes": ["Charges from +2 to 0 were calculated, in a supercell of 48 atoms whose images lie 10.3 Å apart. There, at one mean-value k-point, away from Γ, VASP relaxed nine defect structures with PBEsol, and then, with r²SCAN+rVV10, the best at each charge that the defect held. A relaxation stops, often at its first step in the second functional, once it is predicted to gain under 4 meV more in the first or 8 meV in the second, and that gain is counted. One that runs out of steps may have up to 50 meV left. The size correction (after Kumagai and Oba) uses a static permittivity of 5 to 78 by axis.", "Only the nearest neighbours are listed, so longer bonds may be left out."], "caution": "Some of these results are doubtful; see the notes after them.", "structure": {"origin_choice": 2, "cell": {"a": 3.354, "b": 3.913, "c": 8.333}, "sites": [["Ti", "2a", 0.25, 0.25, 0.0903], ["N", "2b", 0.25, 0.75, 0.041], ["Br", "2b", 0.25, 0.75, 0.6718]], "relaxed_in": "r²SCAN+rVV10", "starting_structure": "a measured one from the Crystallography Open Database"}, "values": {"host_band_gap_eV": 1.6, "stable_charges": [2, 1, 0], "further_charges_may_be_stable": true, "transition_levels": [{"charges": "+2/+1", "above_valence_band_eV": 1.56, "below_conduction_band_eV": 0.04, "kind": "shallow donor"}, {"charges": "+1/0", "above_valence_band_eV": 1.59, "below_conduction_band_eV": 0.01, "kind": "shallow donor"}], "formation_energy_with_fermi_level_at_valence_band_top_eV": {"+2": -0.85, "+1": 0.71, "0": 2.31}, "formation_energy_with_fermi_level_in_mid_gap_eV": 0.75, "growth_for_these_energies": {"chemical_potentials_from_elements_at_0_K_eV": {"Br": -0.87, "N": -0.86}, "in_equilibrium_with": ["solid TiBr₄ (structure by analogy)", "solid TiN from the Materials Project"]}}, "ground_state": {"method": "r²SCAN+rVV10", "program": "our DFT code", "energy_above_hull_meV_per_atom": 0, "magnetic_order": "none"}, "notes_on_the_results": {"notes": ["Aligned by the mean electrostatic potential, HSE06's valence-band top lies 0.35 eV below r²SCAN+rVV10's, and its conduction-band bottom 0.36 eV above r²SCAN+rVV10's, whose gap is 0.89 eV with the supercell's settings. Unless it is said below, a deep level stays put while those edges move, so its depth changes by that edge's shift.", "The formation energies and levels are from single points in our DFT code with r²SCAN+rVV10, at the same k-point, on the structures that VASP relaxed: the perfect cell's and the defect's at a charge of +2. The elements' energies are our DFT code's too, as the chemical potentials are. The structures, the spins, the orbitals that decide which states count and the band masses are VASP's. So are r²SCAN's own gap and band edges above.", "The level (+2/+1) is shallow: no deeper state of its electron was found by a search that began in PBEsol, and a hydrogen-like model with a calculated band mass of 0.4 free-electron masses binds it by roughly 0.04 eV. The level (+1/0) is shallow: no deeper state of its electron was found by a search that began in PBEsol, and a hydrogen-like model with a calculated band mass of 0.4 free-electron masses binds it by roughly 0.01 eV.", "At a charge of +2, it has 2 Ti at 2.47 Å, where N had 4 Ti at 2.00 Å (of which 2 Ti are now 3.18 Å away), and lies 1.5 Å off the site.", "By these energies the crystal can't form from Br₂ and N₂ at 1000 K and 1 bar (−1.08 eV for Br and −1.03 eV for N), so the growth that needs the least of those gases is taken, whether or not it is the best.", "No run was made at a negative charge, since the search stops where PBEsol shows no level of the defect's own for more electrons, so such a state isn't ruled out.", "With the Fermi level less than 0.42 eV above the valence-band top its energy is below zero, so it would form until it had pushed the Fermi level back. The supercell's shape and volume were held, and the strain around this Br reaches its images, so the formation energies may be too high or too low.", "The remaining notes are on the crystal's structure and ground state.", "At its size, the gap in r²SCAN+rVV10 is typically 20 to 40% too narrow, by our tests, and can be under half the real one."]}, "run_times": {"this_property": ["Our DFT code, r²SCAN single point, 2 runs (6 atoms): 5 s (336 k-points) and 7 s (80 k-points) on 4 vCPUs.", "Our DFT code, r²SCAN single point with band energies, 2 runs (6 atoms, 210 k-points): 4 s (bands at 12 k-points) and 13 s (bands at 219 k-points) on 4 vCPUs.", "Our DFT code, HSE06 single point (6 atoms, 128 k-points): 12 s on 16 vCPUs (Intel Xeon).", "Our DFT code, r²SCAN single point with band energies (6 atoms, 216 k-points, bands at 4 k-points): 7 s on 4 vCPUs (Intel Xeon).", "Our DFT code, r²SCAN DFPT Γ-point phonons, permittivity and Born charges with their ground state (6 atoms, 210 k-points, 1,666-point k-mesh for the density and further k-points of its own for the field's response): 2.3 min on 16 vCPUs (Intel Xeon).", "pydefect, finite-size charge corrections, 6 runs: 2 to 3 s each on 4 vCPUs, summing to 14 s.", "Our DFT code, r²SCAN+rVV10 single point, 2 runs (48 atoms, 1 k-point): 19 s and 22 s (charged cell) on 4 vCPUs (Intel Xeon).", "Our DFT code, r²SCAN+rVV10 single point with band energies (6 atoms, 216 k-points, bands at 4 k-points): 7 s on 4 vCPUs (Intel Xeon).", "Its runs, timed or not, include those on the perfect crystal, and any on an element, but not those behind its hull of competing phases."]}}